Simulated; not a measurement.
{"formula": "C10H18N2O6Zn2", "space_group": "P2_1/c", "property": "Bader charges", "method": {"name": "r²SCAN+rVV10, with Bader's analysis of the density", "program": "our DFT code", "known_error": "In our tests on over 100 crystals, our DFT code's and VASP's mean charges of an element differed by 0.01 e in the median, and by about 0.3 e at most, in perchlorates, where our DFT code's match a calculation with all the electrons."}, "notes": ["Sites are numbered by element in the order of the structure's list, and are given only where an element's atoms differ by 0.05 e or more.", "A Bader charge is not an oxidation state: in a salt it's usually smaller, and in an alloy it also counts how the atoms share the space.", "Our own script averages the atoms' charges, and gives any maximum of the density on a bond between two like atoms of a non-metal or metalloid to those atoms.", "The remaining notes are on the crystal's structure and ground state.", "The gap in r²SCAN+rVV10 is typically 20 to 30% too narrow, by our tests."], "values": {"mean_charges_e": {"N": -1.1, "H": 0.12, "Zn": 1.31, "C": 0.51, "O": -1.28}, "charges_of_unlike_sites_e": {"H1": 0.05, "H2": 0.04, "H3": 0.63, "H4": 0.04, "H5": 0.08, "H6": 0.06, "H7": 0.06, "H8": 0.05, "H9": 0.06, "C1": 0.3, "C2": 0.29, "C3": 0.27, "C4": 1.71, "C5": -0.02}, "mean_basin_volumes_Å3": {"N": 8.7, "H": 5.3, "Zn": 11.1, "C": 7.0, "O": 15.9}}, "structure": {"cell": {"a": 7.598, "b": 12.971, "c": 6.431, "beta": 108.49}, "sites": [["N", "4e", 0.1577, 0.0624, 0.1281], ["H", "4e", 0.0403, 0.042, 0.3776], ["H", "4e", 0.1079, 0.5749, 0.7776], ["H", "4e", 0.1891, 0.7484, 0.7326], ["H", "4e", 0.2195, 0.5652, 0.4612], ["H", "4e", 0.2322, 0.0569, 0.8393], ["H", "4e", 0.3403, 0.0923, 0.4408], ["H", "4e", 0.4006, 0.5153, 0.8065], ["H", "4e", 0.3742, 0.6139, 0.1739], ["H", "4e", 0.4887, 0.1114, 0.0507], ["Zn", "4e", 0.0645, 0.2136, 0.1007], ["C", "4e", 0.0431, 0.001, 0.2307], ["C", "4e", 0.1534, 0.0108, 0.9212], ["C", "4e", 0.3502, 0.0644, 0.2845], ["C", "4e", 0.4619, 0.2469, 0.2198], ["C", "4e", 0.4866, 0.1308, 0.2156], ["O", "4e", 0.0579, 0.7299, 0.1819], ["O", "4e", 0.3043, 0.2157, 0.7139], ["O", "4e", 0.4033, 0.6969, 0.7728]], "relaxed_in": "r²SCAN+rVV10", "starting_structure": "a measured one from the Crystallography Open Database"}, "ground_state": {"method": "r²SCAN+rVV10", "program": "our DFT code", "energy_above_hull_meV_per_atom": 108, "magnetic_order": "none"}, "run_times": {"this_property": ["Our DFT code, r²SCAN+rVV10 single point with Bader charges (76 atoms, 90 k-points): 52 s on 16 vCPUs (AMD EPYC)."]}}